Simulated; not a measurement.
{"material": "amorphous Ba₀.₅Zn₀.₅O₀.₇₃N₀.₁₈ on GaN", "family": "amorphous insulators on GaN and silicon carbide", "design": {"channel": "GaN", "host": "Ba", "guest": "Zn", "share": 0.5, "nitrogen": 0.2}, "what": "one periodic stack of amorphous Ba₀.₅Zn₀.₅O₀.₇₃N₀.₁₈ and GaN(0001), with two interfaces", "formula": "Ba30Ga120Zn30H18N132O51", "method": "Quenched from the melt with the learned potential PET-MAD, and partly relaxed in r²SCAN with the channel's inner planes held. The barriers use this stack's line-up, HSE06 edges for the channel, and dielectric-dependent PBE0 edges for the vibrating glass. The channel is two mirrored halves, whose backs are capped with hydrogen and face each other across a gap.", "check_against_measurements": {"summary": "Barriers for holes were compared with 18 photoemission values from three groups, mostly of simple oxides on GaN. A change of insulator within one group's values was 0.63 eV off, against 1.03 eV for predicting no change, but among the metal oxides alone it was hardly better than predicting no change. Barriers for electrons failed the same check (1.6 eV off, no better than no change), and oxynitrides, the interface's own dipole and the other properties are unchecked.", "properties": {"barrier for holes": {"bar": "missed, with an error in a change of 0.63 eV, where 0.5 was allowed and predicting no change gives 1.03", "least_change_taken_as_resolved": "0.65 eV"}}, "failed": {"barrier for electrons": "an error in a change of 1.63 eV, against a bar of 0.50 and 1.60 for predicting no change"}}, "known_limit": "Against 12 measured cases on GaN and SiC, ten of this method's conduction edges were within about 0.8 eV, as often high as low. MgO's was about 3 eV too low, and that of an oxide of Al and Ti 1.5 eV too high. So a change in the barrier for electrons between insulators was no better than predicting none.", "caveats": ["By our own rule, a cell is partly crystallised if its cations' strongest Bragg peak is over half a perfect crystal's. Glassy ones have 0.15 to 0.4 of it, and some lie between.", "The hybrid's gaps of these glasses can miss those of real films by about 2 eV either way. Silica's is 9.9 eV against a measured 8.9 (Afanas'ev and Stesmans, 2000), and MgO's barriers on GaN are 2.3 eV for holes and 0.1 for electrons, against a measured 1.2 and 2.8 (Supardan and colleagues, 2019)."], "against_photoemission": "This very pair wasn't compared. In the check's ZnO on GaN, the barrier for holes is 0.71 eV below one group's measured value. Nitrogen moves the valence edge, and this design may miss by another amount.", "quench_ps": 13.8, "partly_crystallised": false, "strongest_bragg_peak_of_the_cations": 0.146, "barriers_ev": {"electrons": 0.568, "holes": -0.578}, "r2scan_gap_at_one_k_point_ev": 0.952, "largest_force_left_ev_angstrom": 0.139, "structure_from_learned_potential": {"lattice_angstrom": [[9.567, 5.524, 0.0], [-9.567, 5.524, 0.0], [0.0, 0.0, 53.129]], "sites_fractional": [["Ga", 0.0009, 0.517, 0.531], ["Ga", 0.1724, 0.8353, 0.5167], ["Ga", 0.986, 0.9815, 0.5269], ["Ga", 0.1603, 0.3354, 0.5324], ["Ga", 0.3409, 0.6688, 0.5301], ["Ga", 0.3314, 0.1698, 0.5306], ["Ga", 0.5003, 0.5008, 0.5299], ["Ga", 0.6687, 0.8363, 0.521], ["Ga", 0.5053, 0.0067, 0.5275], ["Ga", 0.6694, 0.343, 0.5307], ["Ga", 0.8418, 0.6892, 0.5263], ["Ga", 0.8296, 0.1646, 0.5304], ["N", 0.1745, 0.6682, 0.5157], ["N", 0.3374, 0.0067, 0.5157], ["N", 0.1563, 0.1613, 0.5189], ["N", 0.331, 0.498, 0.5175], ["N", 0.5016, 0.8372, 0.5155], ["N", 0.4973, 0.3339, 0.5168], ["N", 0.6648, 0.6673, 0.5152], ["N", 0.8344, 0.0035, 0.5147], ["N", 0.6698, 0.1738, 0.5164], ["N", 0.8346, 0.5141, 0.517], ["N", 0.0087, 0.8369, 0.5116], ["N", 0.9958, 0.3406, 0.5188], ["Ga", 0.1669, 0.6617, 0.4784], ["Ga", 0.3377, 0.0055, 0.4781], ["Ga", 0.166, 0.1671, 0.4807], ["Ga", 0.3328, 0.4986, 0.4805], ["Ga", 0.498, 0.8333, 0.4785], ["Ga", 0.5005, 0.3336, 0.4802], ["Ga", 0.6653, 0.664, 0.4782], ["Ga", 0.835, 0.003, 0.478], ["Ga", 0.6686, 0.1691, 0.4799], ["Ga", 0.8333, 0.5006, 0.4801], ["Ga", 0.9984, 0.8335, 0.476], ["Ga", 0.9997, 0.3342, 0.481], ["N", 0.0, 0.5, 0.4672], ["N", 0.1667, 0.8333, 0.4672], ["N", 0.0, 0.0, 0.4672], ["N", 0.1667, 0.3333, 0.4672], ["N", 0.3333, 0.6667, 0.4672], ["N", 0.3333, 0.1667, 0.4672], ["N", 0.5, 0.5, 0.4672], ["N", 0.6667, 0.8333, 0.4672], ["N", 0.5, 0.0, 0.4672], ["N", 0.6667, 0.3333, 0.4672], ["N", 0.8333, 0.6667, 0.4672], ["N", 0.8333, 0.1667, 0.4672], ["Ga", 0.0, 0.5, 0.4303], ["Ga", 0.1667, 0.8333, 0.4303], ["Ga", 0.0, 0.0, 0.4303], ["Ga", 0.1667, 0.3333, 0.4303], ["Ga", 0.3333, 0.6667, 0.4303], ["Ga", 0.3333, 0.1667, 0.4303], ["Ga", 0.5, 0.5, 0.4303], ["Ga", 0.6667, 0.8333, 0.4303], ["Ga", 0.5, 0.0, 0.4303], ["Ga", 0.6667, 0.3333, 0.4303], ["Ga", 0.8333, 0.6667, 0.4303], ["Ga", 0.8333, 0.1667, 0.4303], ["N", 0.1667, 0.6667, 0.4183], ["N", 0.3333, 1.0, 0.4183], ["N", 0.1667, 0.1667, 0.4183], ["N", 0.3333, 0.5, 0.4183], ["N", 0.5, 0.8333, 0.4183], ["N", 0.5, 0.3333, 0.4183], ["N", 0.6667, 0.6667, 0.4183], ["N", 0.8333, 1.0, 0.4183], ["N", 0.6667, 0.1667, 0.4183], ["N", 0.8333, 0.5, 0.4183], ["N", 0.0, 0.8333, 0.4183], ["N", 1.0, 0.3333, 0.4183], ["Ga", 0.1667, 0.6667, 0.3814], ["Ga", 0.3333, 1.0, 0.3814], ["Ga", 0.1667, 0.1667, 0.3814], ["Ga", 0.3333, 0.5, 0.3814], ["Ga", 0.5, 0.8333, 0.3814], ["Ga", 0.5, 0.3333, 0.3814], ["Ga", 0.6667, 0.6667, 0.3814], ["Ga", 0.8333, 1.0, 0.3814], ["Ga", 0.6667, 0.1667, 0.3814], ["Ga", 0.8333, 0.5, 0.3814], ["Ga", 0.0, 0.8333, 0.3814], ["Ga", 1.0, 0.3333, 0.3814], ["N", 0.0, 0.5, 0.3694], ["N", 0.1667, 0.8333, 0.3694], ["N", 0.0, 0.0, 0.3694], ["N", 0.1667, 0.3333, 0.3694], ["N", 0.3333, 0.6667, 0.3694], ["N", 0.3333, 0.1667, 0.3694], ["N", 0.5, 0.5, 0.3694], ["N", 0.6667, 0.8333, 0.3694], ["N", 0.5, 0.0, 0.3694], ["N", 0.6667, 0.3333, 0.3694], ["N", 0.8333, 0.6667, 0.3694], ["N", 0.8333, 0.1667, 0.3694], ["Ga", 0.0, 0.5, 0.3326], ["Ga", 0.1667, 0.8333, 0.3326], ["Ga", 0.0, 0.0, 0.3326], ["Ga", 0.1667, 0.3333, 0.3326], ["Ga", 0.3333, 0.6667, 0.3326], ["Ga", 0.3333, 0.1667, 0.3326], ["Ga", 0.5, 0.5, 0.3326], ["Ga", 0.6667, 0.8333, 0.3326], ["Ga", 0.5, 0.0, 0.3326], ["Ga", 0.6667, 0.3333, 0.3326], ["Ga", 0.8333, 0.6667, 0.3326], ["Ga", 0.8333, 0.1667, 0.3326], ["N", 0.1667, 0.6667, 0.3205], ["N", 0.3333, 1.0, 0.3205], ["N", 0.1667, 0.1667, 0.3205], ["N", 0.3333, 0.5, 0.3205], ["N", 0.5, 0.8333, 0.3205], ["N", 0.5, 0.3333, 0.3205], ["N", 0.6667, 0.6667, 0.3205], ["N", 0.8333, 1.0, 0.3205], ["N", 0.6667, 0.1667, 0.3205], ["N", 0.8333, 0.5, 0.3205], ["N", 0.0, 0.8333, 0.3205], ["N", 1.0, 0.3333, 0.3205], ["H", 0.3333, 1.0, 0.3013], ["H", 0.1667, 0.1667, 0.3013], ["H", 0.3333, 0.5, 0.3013], ["H", 0.5, 0.8333, 0.3013], ["H", 0.6667, 0.6667, 0.3013], ["H", 0.6667, 0.1667, 0.3013], ["H", 0.8333, 0.5, 0.3013], ["H", 0.0, 0.8333, 0.3013], ["H", 1.0, 0.3333, 0.3013], ["Ga", 0.0008, 0.5015, 0.9993], ["Ga", 0.162, 0.8308, 0.9985], ["Ga", 0.008, 0.0027, 0.0027], ["Ga", 0.1687, 0.336, 0.9993], ["Ga", 0.333, 0.6703, 0.9978], ["Ga", 0.3254, 0.1629, 0.0055], ["Ga", 0.5021, 0.5005, 0.9986], ["Ga", 0.6659, 0.8347, 0.9989], ["Ga", 0.5005, 0.006, 0.999], ["Ga", 0.6671, 0.3325, 0.007], ["Ga", 0.8311, 0.6705, 0.9998], ["Ga", 0.8418, 0.1684, 0.9984], ["N", 0.1668, 0.668, 0.0115], ["N", 0.3293, 0.9978, 0.0118], ["N", 0.1692, 0.1752, 0.0146], ["N", 0.3367, 0.5043, 0.0106], ["N", 0.4992, 0.8377, 0.0112], ["N", 0.4974, 0.3298, 0.0125], ["N", 0.6641, 0.6673, 0.0119], ["N", 0.8357, 0.0, 0.0115], ["N", 0.6725, 0.1675, 0.0118], ["N", 0.8324, 0.5025, 0.0117], ["N", 0.9987, 0.8297, 0.0129], ["N", 0.0017, 0.336, 0.0119], ["Ga", 0.1675, 0.667, 0.0483], ["Ga", 0.3325, 0.9977, 0.0492], ["Ga", 0.166, 0.1683, 0.0506], ["Ga", 0.3335, 0.5011, 0.0479], ["Ga", 0.4995, 0.8328, 0.0481], ["Ga", 0.499, 0.3343, 0.0502], ["Ga", 0.6664, 0.6673, 0.0485], ["Ga", 0.8329, 0.9996, 0.0485], ["Ga", 0.6678, 0.1643, 0.0494], ["Ga", 0.8361, 0.5029, 0.0494], ["Ga", 0.0003, 0.8324, 0.0492], ["Ga", 0.0003, 0.3336, 0.0485], ["N", 0.0, 0.5, 0.0609], ["N", 0.1667, 0.8333, 0.0609], ["N", 0.0, 0.0, 0.0609], ["N", 0.1667, 0.3333, 0.0609], ["N", 0.3333, 0.6667, 0.0609], ["N", 0.3333, 0.1667, 0.0609], ["N", 0.5, 0.5, 0.0609], ["N", 0.6667, 0.8333, 0.0609], ["N", 0.5, 0.0, 0.0609], ["N", 0.6667, 0.3333, 0.0609], ["N", 0.8333, 0.6667, 0.0609], ["N", 0.8333, 0.1667, 0.0609], ["Ga", 0.0, 0.5, 0.0978], ["Ga", 0.1667, 0.8333, 0.0978], ["Ga", 0.0, 0.0, 0.0978], ["Ga", 0.1667, 0.3333, 0.0978], ["Ga", 0.3333, 0.6667, 0.0978], ["Ga", 0.3333, 0.1667, 0.0978], ["Ga", 0.5, 0.5, 0.0978], ["Ga", 0.6667, 0.8333, 0.0978], ["Ga", 0.5, 0.0, 0.0978], ["Ga", 0.6667, 0.3333, 0.0978], ["Ga", 0.8333, 0.6667, 0.0978], ["Ga", 0.8333, 0.1667, 0.0978], ["N", 0.1667, 0.6667, 0.1098], ["N", 0.3333, 1.0, 0.1098], ["N", 0.1667, 0.1667, 0.1098], ["N", 0.3333, 0.5, 0.1098], ["N", 0.5, 0.8333, 0.1098], ["N", 0.5, 0.3333, 0.1098], ["N", 0.6667, 0.6667, 0.1098], ["N", 0.8333, 1.0, 0.1098], ["N", 0.6667, 0.1667, 0.1098], ["N", 0.8333, 0.5, 0.1098], ["N", 0.0, 0.8333, 0.1098], ["N", 1.0, 0.3333, 0.1098], ["Ga", 0.1667, 0.6667, 0.1467], ["Ga", 0.3333, 1.0, 0.1467], ["Ga", 0.1667, 0.1667, 0.1467], ["Ga", 0.3333, 0.5, 0.1467], ["Ga", 0.5, 0.8333, 0.1467], ["Ga", 0.5, 0.3333, 0.1467], ["Ga", 0.6667, 0.6667, 0.1467], ["Ga", 0.8333, 1.0, 0.1467], ["Ga", 0.6667, 0.1667, 0.1467], ["Ga", 0.8333, 0.5, 0.1467], ["Ga", 0.0, 0.8333, 0.1467], ["Ga", 1.0, 0.3333, 0.1467], ["N", 0.0, 0.5, 0.1587], ["N", 0.1667, 0.8333, 0.1587], ["N", 0.0, 0.0, 0.1587], ["N", 0.1667, 0.3333, 0.1587], ["N", 0.3333, 0.6667, 0.1587], ["N", 0.3333, 0.1667, 0.1587], ["N", 0.5, 0.5, 0.1587], ["N", 0.6667, 0.8333, 0.1587], ["N", 0.5, 0.0, 0.1587], ["N", 0.6667, 0.3333, 0.1587], ["N", 0.8333, 0.6667, 0.1587], ["N", 0.8333, 0.1667, 0.1587], ["Ga", 0.0, 0.5, 0.1955], ["Ga", 0.1667, 0.8333, 0.1955], ["Ga", 0.0, 0.0, 0.1955], ["Ga", 0.1667, 0.3333, 0.1955], ["Ga", 0.3333, 0.6667, 0.1955], ["Ga", 0.3333, 0.1667, 0.1955], ["Ga", 0.5, 0.5, 0.1955], ["Ga", 0.6667, 0.8333, 0.1955], ["Ga", 0.5, 0.0, 0.1955], ["Ga", 0.6667, 0.3333, 0.1955], ["Ga", 0.8333, 0.6667, 0.1955], ["Ga", 0.8333, 0.1667, 0.1955], ["N", 0.1667, 0.6667, 0.2076], ["N", 0.3333, 1.0, 0.2076], ["N", 0.1667, 0.1667, 0.2076], ["N", 0.3333, 0.5, 0.2076], ["N", 0.5, 0.8333, 0.2076], ["N", 0.5, 0.3333, 0.2076], ["N", 0.6667, 0.6667, 0.2076], ["N", 0.8333, 1.0, 0.2076], ["N", 0.6667, 0.1667, 0.2076], ["N", 0.8333, 0.5, 0.2076], ["N", 0.0, 0.8333, 0.2076], ["N", 1.0, 0.3333, 0.2076], ["H", 0.3333, 1.0, 0.2268], ["H", 0.1667, 0.1667, 0.2268], ["H", 0.3333, 0.5, 0.2268], ["H", 0.5, 0.8333, 0.2268], ["H", 0.6667, 0.6667, 0.2268], ["H", 0.6667, 0.1667, 0.2268], ["H", 0.8333, 0.5, 0.2268], ["H", 0.0, 0.8333, 0.2268], ["H", 1.0, 0.3333, 0.2268], ["Ba", 0.5386, 0.8338, 0.8813], ["Ba", 0.7326, 0.3789, 0.8701], ["Zn", 0.6153, 0.4639, 0.7877], ["Zn", 0.7321, 0.5999, 0.7373], ["O", 0.6878, 0.4369, 0.9182], ["O", 0.439, 0.0747, 0.6997], ["O", 0.018, 0.6085, 0.805], ["O", 0.3032, 0.9099, 0.8197], ["Zn", 0.4953, 0.8604, 0.9517], ["N", 0.738, 0.6378, 0.7717], ["Ba", 0.3585, 0.4976, 0.933], ["Ba", 0.1943, 0.538, 0.8293], ["O", 0.0924, 0.872, 0.7721], ["O", 0.9357, 0.4244, 0.7319], ["O", 0.0651, 0.8577, 0.608], ["O", 0.632, 0.1445, 0.6117], ["O", 0.9063, 0.8113, 0.8215], ["O", 0.8681, 0.1752, 0.9638], ["Zn", 0.6429, 0.3267, 0.6239], ["Ba", 0.0244, 0.2475, 0.8756], ["O", 0.5849, 0.1467, 0.7526], ["Ba", 0.0907, 0.7602, 0.8607], ["O", 0.6458, 0.8363, 0.9646], ["Zn", 0.7104, 0.6044, 0.9014], ["Zn", 0.9643, 0.1738, 0.8099], ["O", 0.7869, 0.0111, 0.7229], ["Ba", 0.5878, 0.5177, 0.6737], ["O", 0.5256, 0.5198, 0.564], ["O", 0.0466, 0.1491, 0.7784], ["Zn", 0.3325, 0.2895, 0.6341], ["Ba", 0.3109, 0.976, 0.9286], ["O", 0.338, 0.4349, 0.6617], ["O", 0.366, 0.6983, 0.5638], ["N", 0.1751, 0.8784, 0.6652], ["Zn", 0.013, 0.1236, 0.9515], ["O", 0.6135, 0.6925, 0.9122], ["Ba", 0.5987, 0.9052, 0.5912], ["N", 0.9339, 0.9555, 0.9281], ["Zn", 0.596, 0.1722, 0.5772], ["Zn", 0.0372, 0.9837, 0.9004], ["N", 0.7704, 0.0959, 0.8091], ["Zn", 0.7682, 0.7062, 0.8459], ["O", 0.2536, 0.6573, 0.7235], ["O", 0.326, 0.1607, 0.5651], ["Zn", 0.8637, 0.4164, 0.6554], ["O", 0.8066, 0.1128, 0.5636], ["O", 0.8867, 0.8342, 0.5527], ["Ba", 0.9997, 0.9749, 0.7414], ["N", 0.4081, 0.3307, 0.791], ["Zn", 0.226, 0.3224, 0.7881], ["N", 0.6609, 0.3723, 0.8173], ["Ba", 0.3983, 0.217, 0.7408], ["N", 0.5042, 0.3805, 0.6165], ["Zn", 0.7325, 0.8358, 0.7081], ["Zn", 0.7425, 0.8286, 0.936], ["O", 0.5026, 0.0351, 0.9654], ["Zn", 0.1177, 0.5004, 0.7429], ["Ba", 0.1521, 0.0247, 0.8144], ["Ba", 0.6722, 0.8138, 0.8005], ["O", 0.1639, 0.318, 0.965], ["O", 0.7393, 0.1342, 0.8748], ["Ba", 0.0355, 0.6692, 0.7048], ["O", 0.1737, 0.7193, 0.9109], ["O", 0.8508, 0.4748, 0.6214], ["O", 0.0162, 0.4862, 0.8631], ["Ba", 0.2408, 0.7644, 0.7804], ["Zn", 0.8442, 0.4781, 0.812], ["O", 0.3188, 0.5799, 0.874], ["Zn", 0.7493, 0.1144, 0.842], ["Zn", 0.2475, 0.0196, 0.6904], ["O", 0.5145, 0.4666, 0.9655], ["O", 0.8309, 0.6489, 0.8737], ["Zn", 0.9241, 0.7259, 0.7887], ["O", 0.8367, 0.7395, 0.7113], ["O", 0.5886, 0.6868, 0.8441], ["Ba", 0.9194, 0.3429, 0.5874], ["Ba", 0.3457, 0.5176, 0.5938], ["O", 0.0374, 0.498, 0.6697], ["Zn", 0.1432, 0.6579, 0.9463], ["Ba", 0.4667, 0.0336, 0.6503], ["Ba", 0.8472, 0.1998, 0.7585], ["O", 0.1355, 0.2885, 0.8251], ["O", 0.5887, 0.4397, 0.7196], ["Ba", 0.5046, 0.9161, 0.7273], ["O", 0.9936, 0.5006, 0.9648], ["N", 0.6797, 0.3564, 0.5659], ["Ba", 0.8014, 0.614, 0.5873], ["O", 0.3279, 0.6828, 0.9625], ["O", 0.8281, 0.6817, 0.965], ["Zn", 0.0313, 0.3686, 0.9486], ["N", 0.1419, 0.1512, 0.6348], ["Zn", 0.1329, 0.5419, 0.8955], ["N", 0.0804, 0.3733, 0.9148], ["O", 0.6729, 0.3125, 0.6622], ["Ba", 0.5323, 0.1092, 0.7995], ["O", 0.2031, 0.4712, 0.7713], ["O", 0.0858, 0.0258, 0.9716], ["Ba", 0.7115, 0.188, 0.9307], ["Ba", 0.2385, 0.8356, 0.5766], ["Zn", 0.4705, 0.3535, 0.8262], ["Ba", 0.6979, 0.2819, 0.7091], ["Ba", 0.1037, 0.2418, 0.6771], ["O", 0.1478, 0.8194, 0.9636], ["Ba", 0.3281, 0.6462, 0.6733], ["Zn", 0.6844, 0.5162, 0.9493], ["O", 0.1493, 0.338, 0.5668], ["Zn", 0.1231, 0.9726, 0.6406], ["Zn", 0.445, 0.5223, 0.8635], ["Zn", 0.312, 0.1982, 0.8714], ["Zn", 0.9925, 0.8499, 0.9528], ["Ba", 0.4359, 0.5836, 0.7475], ["O", 0.188, 0.125, 0.7095], ["O", 0.3783, 0.7884, 0.6228], ["N", 0.4618, 0.3609, 0.8619], ["O", 0.5184, 0.9453, 0.9191], ["Ba", 0.1106, 0.6876, 0.6323], ["O", 0.4883, 0.9958, 0.5618], ["O", 0.5513, 0.7265, 0.6955], ["N", 0.1634, 0.0279, 0.876], ["Ba", 0.0833, 0.084, 0.5868], ["O", 0.0145, 0.5807, 0.5637], ["O", 0.4937, 0.7986, 0.7697], ["Zn", 0.4934, 0.3365, 0.5798]]}, "structure_after_r2scan": {"lattice_angstrom": [[9.567, 5.524, 0.0], [-9.567, 5.524, 0.0], [0.0, 0.0, 53.129]], "sites_fractional": [["Ga", 0.9998, 0.5117, 0.5311], ["Ga", 0.1719, 0.8335, 0.5179], ["Ga", 0.9851, 0.9798, 0.5274], ["Ga", 0.159, 0.33, 0.5325], ["Ga", 0.341, 0.6646, 0.5296], ["Ga", 0.3314, 0.1672, 0.5306], ["Ga", 0.5002, 0.4976, 0.5301], ["Ga", 0.6696, 0.8342, 0.5219], ["Ga", 0.5038, 0.0027, 0.5275], ["Ga", 0.668, 0.338, 0.5311], ["Ga", 0.8393, 0.686, 0.5269], ["Ga", 0.8277, 0.1597, 0.5299], ["N", 0.1735, 0.666, 0.516], ["N", 0.3369, 0.0043, 0.5155], ["N", 0.1564, 0.1586, 0.5187], ["N", 0.3302, 0.4934, 0.5174], ["N", 0.502, 0.8342, 0.5153], ["N", 0.4976, 0.3314, 0.5168], ["N", 0.6637, 0.6647, 0.5152], ["N", 0.8345, 0.0006, 0.5143], ["N", 0.6682, 0.17, 0.5162], ["N", 0.8339, 0.5113, 0.5173], ["N", 0.0076, 0.834, 0.5122], ["N", 0.9949, 0.3367, 0.5187], ["Ga", 0.1669, 0.6621, 0.4787], ["Ga", 0.3372, 0.0048, 0.4784], ["Ga", 0.1658, 0.1667, 0.4809], ["Ga", 0.3326, 0.4976, 0.4806], ["Ga", 0.4987, 0.8333, 0.4787], ["Ga", 0.5004, 0.3333, 0.4804], ["Ga", 0.6651, 0.664, 0.4785], ["Ga", 0.8348, 0.0024, 0.4781], ["Ga", 0.6681, 0.1686, 0.4799], ["Ga", 0.833, 0.5005, 0.4804], ["Ga", 0.9987, 0.8335, 0.4766], ["Ga", 0.9996, 0.3337, 0.4812], ["N", 0.0, 0.5, 0.4672], ["N", 0.1667, 0.8333, 0.4672], ["N", 0.0, 0.0, 0.4672], ["N", 0.1667, 0.3333, 0.4672], ["N", 0.3333, 0.6667, 0.4672], ["N", 0.3333, 0.1667, 0.4672], ["N", 0.5, 0.5, 0.4672], ["N", 0.6667, 0.8333, 0.4672], ["N", 0.5, 0.0, 0.4672], ["N", 0.6667, 0.3333, 0.4672], ["N", 0.8333, 0.6667, 0.4672], ["N", 0.8333, 0.1667, 0.4672], ["Ga", 0.0, 0.5, 0.4303], ["Ga", 0.1667, 0.8333, 0.4303], ["Ga", 0.0, 0.0, 0.4303], ["Ga", 0.1667, 0.3333, 0.4303], ["Ga", 0.3333, 0.6667, 0.4303], ["Ga", 0.3333, 0.1667, 0.4303], ["Ga", 0.5, 0.5, 0.4303], ["Ga", 0.6667, 0.8333, 0.4303], ["Ga", 0.5, 0.0, 0.4303], ["Ga", 0.6667, 0.3333, 0.4303], ["Ga", 0.8333, 0.6667, 0.4303], ["Ga", 0.8333, 0.1667, 0.4303], ["N", 0.1667, 0.6667, 0.4183], ["N", 0.3333, 1.0, 0.4183], ["N", 0.1667, 0.1667, 0.4183], ["N", 0.3333, 0.5, 0.4183], ["N", 0.5, 0.8333, 0.4183], ["N", 0.5, 0.3333, 0.4183], ["N", 0.6667, 0.6667, 0.4183], ["N", 0.8333, 1.0, 0.4183], ["N", 0.6667, 0.1667, 0.4183], ["N", 0.8333, 0.5, 0.4183], ["N", 0.0, 0.8333, 0.4183], ["N", 1.0, 0.3333, 0.4183], ["Ga", 0.1667, 0.6667, 0.3814], ["Ga", 0.3333, 1.0, 0.3814], ["Ga", 0.1667, 0.1667, 0.3814], ["Ga", 0.3333, 0.5, 0.3814], ["Ga", 0.5, 0.8333, 0.3814], ["Ga", 0.5, 0.3333, 0.3814], ["Ga", 0.6667, 0.6667, 0.3814], ["Ga", 0.8333, 1.0, 0.3814], ["Ga", 0.6667, 0.1667, 0.3814], ["Ga", 0.8333, 0.5, 0.3814], ["Ga", 0.0, 0.8333, 0.3814], ["Ga", 1.0, 0.3333, 0.3814], ["N", 0.0, 0.5, 0.3694], ["N", 0.1667, 0.8333, 0.3694], ["N", 0.0, 0.0, 0.3694], ["N", 0.1667, 0.3333, 0.3694], ["N", 0.3333, 0.6667, 0.3694], ["N", 0.3333, 0.1667, 0.3694], ["N", 0.5, 0.5, 0.3694], ["N", 0.6667, 0.8333, 0.3694], ["N", 0.5, 0.0, 0.3694], ["N", 0.6667, 0.3333, 0.3694], ["N", 0.8333, 0.6667, 0.3694], ["N", 0.8333, 0.1667, 0.3694], ["Ga", 0.0, 0.5, 0.3326], ["Ga", 0.1667, 0.8333, 0.3326], ["Ga", 0.0, 0.0, 0.3326], ["Ga", 0.1667, 0.3333, 0.3326], ["Ga", 0.3333, 0.6667, 0.3326], ["Ga", 0.3333, 0.1667, 0.3326], ["Ga", 0.5, 0.5, 0.3326], ["Ga", 0.6667, 0.8333, 0.3326], ["Ga", 0.5, 0.0, 0.3326], ["Ga", 0.6667, 0.3333, 0.3326], ["Ga", 0.8333, 0.6667, 0.3326], ["Ga", 0.8333, 0.1667, 0.3326], ["N", 0.1667, 0.6667, 0.3205], ["N", 0.3333, 1.0, 0.3205], ["N", 0.1667, 0.1667, 0.3205], ["N", 0.3333, 0.5, 0.3205], ["N", 0.5, 0.8333, 0.3205], ["N", 0.5, 0.3333, 0.3205], ["N", 0.6667, 0.6667, 0.3205], ["N", 0.8333, 1.0, 0.3205], ["N", 0.6667, 0.1667, 0.3205], ["N", 0.8333, 0.5, 0.3205], ["N", 0.0, 0.8333, 0.3205], ["N", 1.0, 0.3333, 0.3205], ["H", 0.3333, 1.0, 0.3013], ["H", 0.1667, 0.1667, 0.3013], ["H", 0.3333, 0.5, 0.3013], ["H", 0.5, 0.8333, 0.3013], ["H", 0.6667, 0.6667, 0.3013], ["H", 0.6667, 0.1667, 0.3013], ["H", 0.8333, 0.5, 0.3013], ["H", 0.0, 0.8333, 0.3013], ["H", 1.0, 0.3333, 0.3013], ["Ga", 0.9994, 0.4983, 0.0003], ["Ga", 0.162, 0.8297, 0.9979], ["Ga", 0.0046, 0.0038, 0.0006], ["Ga", 0.1697, 0.3357, 0.9996], ["Ga", 0.3327, 0.6671, 0.9986], ["Ga", 0.3277, 0.164, 0.0053], ["Ga", 0.5022, 0.4988, 0.9985], ["Ga", 0.666, 0.8323, 0.9991], ["Ga", 0.4999, 0.0024, 0.9981], ["Ga", 0.6671, 0.332, 0.0063], ["Ga", 0.8311, 0.6698, 0.9988], ["Ga", 0.8398, 0.1648, 0.9986], ["N", 0.1662, 0.667, 0.0117], ["N", 0.3299, 0.9972, 0.0113], ["N", 0.1681, 0.1715, 0.0139], ["N", 0.3382, 0.5032, 0.0114], ["N", 0.4994, 0.8358, 0.0114], ["N", 0.4982, 0.3294, 0.013], ["N", 0.665, 0.6653, 0.0119], ["N", 0.834, 0.9976, 0.0119], ["N", 0.6701, 0.1658, 0.0115], ["N", 0.8322, 0.5024, 0.0119], ["N", 0.9993, 0.8318, 0.0119], ["N", 0.0009, 0.3331, 0.0124], ["Ga", 0.1675, 0.6672, 0.0482], ["Ga", 0.3326, 0.9975, 0.0487], ["Ga", 0.1654, 0.1677, 0.0499], ["Ga", 0.334, 0.5009, 0.048], ["Ga", 0.4998, 0.8328, 0.048], ["Ga", 0.4992, 0.3343, 0.0501], ["Ga", 0.6666, 0.667, 0.0483], ["Ga", 0.833, 0.9992, 0.0484], ["Ga", 0.6675, 0.1642, 0.0489], ["Ga", 0.8355, 0.5029, 0.0492], ["Ga", 0.0001, 0.833, 0.0483], ["Ga", 0.0002, 0.3331, 0.0486], ["N", 0.0, 0.5, 0.0609], ["N", 0.1667, 0.8333, 0.0609], ["N", 0.0, 0.0, 0.0609], ["N", 0.1667, 0.3333, 0.0609], ["N", 0.3333, 0.6667, 0.0609], ["N", 0.3333, 0.1667, 0.0609], ["N", 0.5, 0.5, 0.0609], ["N", 0.6667, 0.8333, 0.0609], ["N", 0.5, 0.0, 0.0609], ["N", 0.6667, 0.3333, 0.0609], ["N", 0.8333, 0.6667, 0.0609], ["N", 0.8333, 0.1667, 0.0609], ["Ga", 0.0, 0.5, 0.0978], ["Ga", 0.1667, 0.8333, 0.0978], ["Ga", 0.0, 0.0, 0.0978], ["Ga", 0.1667, 0.3333, 0.0978], ["Ga", 0.3333, 0.6667, 0.0978], ["Ga", 0.3333, 0.1667, 0.0978], ["Ga", 0.5, 0.5, 0.0978], ["Ga", 0.6667, 0.8333, 0.0978], ["Ga", 0.5, 0.0, 0.0978], ["Ga", 0.6667, 0.3333, 0.0978], ["Ga", 0.8333, 0.6667, 0.0978], ["Ga", 0.8333, 0.1667, 0.0978], ["N", 0.1667, 0.6667, 0.1098], ["N", 0.3333, 1.0, 0.1098], ["N", 0.1667, 0.1667, 0.1098], ["N", 0.3333, 0.5, 0.1098], ["N", 0.5, 0.8333, 0.1098], ["N", 0.5, 0.3333, 0.1098], ["N", 0.6667, 0.6667, 0.1098], ["N", 0.8333, 1.0, 0.1098], ["N", 0.6667, 0.1667, 0.1098], ["N", 0.8333, 0.5, 0.1098], ["N", 0.0, 0.8333, 0.1098], ["N", 1.0, 0.3333, 0.1098], ["Ga", 0.1667, 0.6667, 0.1467], ["Ga", 0.3333, 1.0, 0.1467], ["Ga", 0.1667, 0.1667, 0.1467], ["Ga", 0.3333, 0.5, 0.1467], ["Ga", 0.5, 0.8333, 0.1467], ["Ga", 0.5, 0.3333, 0.1467], ["Ga", 0.6667, 0.6667, 0.1467], ["Ga", 0.8333, 1.0, 0.1467], ["Ga", 0.6667, 0.1667, 0.1467], ["Ga", 0.8333, 0.5, 0.1467], ["Ga", 0.0, 0.8333, 0.1467], ["Ga", 1.0, 0.3333, 0.1467], ["N", 0.0, 0.5, 0.1587], ["N", 0.1667, 0.8333, 0.1587], ["N", 0.0, 0.0, 0.1587], ["N", 0.1667, 0.3333, 0.1587], ["N", 0.3333, 0.6667, 0.1587], ["N", 0.3333, 0.1667, 0.1587], ["N", 0.5, 0.5, 0.1587], ["N", 0.6667, 0.8333, 0.1587], ["N", 0.5, 0.0, 0.1587], ["N", 0.6667, 0.3333, 0.1587], ["N", 0.8333, 0.6667, 0.1587], ["N", 0.8333, 0.1667, 0.1587], ["Ga", 0.0, 0.5, 0.1955], ["Ga", 0.1667, 0.8333, 0.1955], ["Ga", 0.0, 0.0, 0.1955], ["Ga", 0.1667, 0.3333, 0.1955], ["Ga", 0.3333, 0.6667, 0.1955], ["Ga", 0.3333, 0.1667, 0.1955], ["Ga", 0.5, 0.5, 0.1955], ["Ga", 0.6667, 0.8333, 0.1955], ["Ga", 0.5, 0.0, 0.1955], ["Ga", 0.6667, 0.3333, 0.1955], ["Ga", 0.8333, 0.6667, 0.1955], ["Ga", 0.8333, 0.1667, 0.1955], ["N", 0.1667, 0.6667, 0.2076], ["N", 0.3333, 1.0, 0.2076], ["N", 0.1667, 0.1667, 0.2076], ["N", 0.3333, 0.5, 0.2076], ["N", 0.5, 0.8333, 0.2076], ["N", 0.5, 0.3333, 0.2076], ["N", 0.6667, 0.6667, 0.2076], ["N", 0.8333, 1.0, 0.2076], ["N", 0.6667, 0.1667, 0.2076], ["N", 0.8333, 0.5, 0.2076], ["N", 0.0, 0.8333, 0.2076], ["N", 1.0, 0.3333, 0.2076], ["H", 0.3333, 1.0, 0.2268], ["H", 0.1667, 0.1667, 0.2268], ["H", 0.3333, 0.5, 0.2268], ["H", 0.5, 0.8333, 0.2268], ["H", 0.6667, 0.6667, 0.2268], ["H", 0.6667, 0.1667, 0.2268], ["H", 0.8333, 0.5, 0.2268], ["H", 0.0, 0.8333, 0.2268], ["H", 1.0, 0.3333, 0.2268], ["Ba", 0.5498, 0.7828, 0.8821], ["Ba", 0.7219, 0.325, 0.8698], ["Zn", 0.606, 0.4019, 0.7878], ["Zn", 0.7277, 0.5406, 0.7379], ["O", 0.6931, 0.4018, 0.9206], ["O", 0.4333, 0.0171, 0.6993], ["O", 0.0136, 0.5472, 0.8072], ["O", 0.2942, 0.8442, 0.8198], ["Zn", 0.4962, 0.844, 0.952], ["N", 0.7325, 0.5794, 0.7725], ["Ba", 0.3528, 0.487, 0.933], ["Ba", 0.1962, 0.4771, 0.8327], ["O", 0.0888, 0.8098, 0.7715], ["O", 0.9311, 0.3689, 0.73], ["O", 0.0526, 0.8237, 0.6075], ["O", 0.6284, 0.1223, 0.6114], ["O", 0.905, 0.7534, 0.8214], ["O", 0.8612, 0.1646, 0.9647], ["Zn", 0.6322, 0.3034, 0.6245], ["Ba", 0.011, 0.1852, 0.8764], ["O", 0.5817, 0.0895, 0.7526], ["Ba", 0.0843, 0.6997, 0.8574], ["O", 0.647, 0.8229, 0.965], ["Zn", 0.7183, 0.5646, 0.9016], ["Zn", 0.9552, 0.1138, 0.8104], ["O", 0.7831, 0.9577, 0.7231], ["Ba", 0.5862, 0.4735, 0.6754], ["O", 0.5279, 0.5129, 0.5641], ["O", 0.0353, 0.0854, 0.7792], ["Zn", 0.3271, 0.2636, 0.6352], ["Ba", 0.3062, 0.928, 0.9229], ["O", 0.3315, 0.3851, 0.6659], ["O", 0.3701, 0.687, 0.563], ["N", 0.1668, 0.8349, 0.6646], ["Zn", 0.0063, 0.1231, 0.9429], ["O", 0.6177, 0.6454, 0.9148], ["Ba", 0.6011, 0.889, 0.5892], ["N", 0.9213, 0.9281, 0.924], ["Zn", 0.59, 0.158, 0.5777], ["Zn", 0.0242, 0.9216, 0.8982], ["N", 0.7603, 0.0351, 0.8085], ["Zn", 0.7617, 0.6472, 0.8447], ["O", 0.2481, 0.6032, 0.7227], ["O", 0.3272, 0.156, 0.5649], ["Zn", 0.856, 0.3739, 0.6547], ["O", 0.8008, 0.1003, 0.5626], ["O", 0.8792, 0.8302, 0.5529], ["Ba", 0.9911, 0.9146, 0.742], ["N", 0.3977, 0.2669, 0.7911], ["Zn", 0.2168, 0.2623, 0.7877], ["N", 0.6535, 0.3119, 0.8174], ["Ba", 0.393, 0.1575, 0.7415], ["N", 0.4993, 0.3669, 0.6171], ["Zn", 0.7287, 0.7824, 0.7084], ["Zn", 0.7408, 0.7924, 0.9379], ["O", 0.5007, 0.0179, 0.9642], ["Zn", 0.1131, 0.4403, 0.7408], ["Ba", 0.1471, 0.9675, 0.8132], ["Ba", 0.6666, 0.7557, 0.8], ["O", 0.1716, 0.3315, 0.9659], ["O", 0.7328, 0.0823, 0.874], ["Ba", 0.0289, 0.6178, 0.7045], ["O", 0.1644, 0.6579, 0.9127], ["O", 0.8413, 0.4494, 0.6222], ["O", 0.0111, 0.426, 0.8652], ["Ba", 0.2309, 0.6944, 0.7808], ["Zn", 0.8369, 0.4162, 0.8119], ["O", 0.3225, 0.5213, 0.8779], ["Zn", 0.7406, 0.0593, 0.8412], ["Zn", 0.2423, 0.9706, 0.6907], ["O", 0.5134, 0.4562, 0.9659], ["O", 0.8278, 0.5956, 0.8731], ["Zn", 0.9193, 0.666, 0.7887], ["O", 0.8287, 0.6809, 0.7115], ["O", 0.5812, 0.6256, 0.8443], ["Ba", 0.9134, 0.3248, 0.5874], ["Ba", 0.3449, 0.5051, 0.5937], ["O", 0.033, 0.4532, 0.668], ["Zn", 0.1384, 0.643, 0.9486], ["Ba", 0.46, 0.995, 0.6495], ["Ba", 0.8448, 0.1488, 0.7586], ["O", 0.1269, 0.2281, 0.8258], ["O", 0.5821, 0.3815, 0.7204], ["Ba", 0.4991, 0.8597, 0.7278], ["O", 0.985, 0.4911, 0.9661], ["N", 0.6783, 0.3437, 0.5661], ["Ba", 0.8067, 0.603, 0.5884], ["O", 0.3248, 0.6736, 0.9637], ["O", 0.8249, 0.6756, 0.964], ["Zn", 0.0186, 0.3546, 0.9511], ["N", 0.1373, 0.1158, 0.6348], ["Zn", 0.0948, 0.4723, 0.8989], ["N", 0.0297, 0.2921, 0.918], ["O", 0.6653, 0.2728, 0.662], ["Ba", 0.5226, 0.0458, 0.7993], ["O", 0.1929, 0.4072, 0.7697], ["O", 0.0625, 0.0277, 0.9684], ["Ba", 0.7098, 0.1572, 0.9291], ["Ba", 0.241, 0.8149, 0.5784], ["Zn", 0.4603, 0.2928, 0.8261], ["Ba", 0.6902, 0.2254, 0.7086], ["Ba", 0.0955, 0.1901, 0.679], ["O", 0.1464, 0.8153, 0.963], ["Ba", 0.3213, 0.597, 0.6749], ["Zn", 0.681, 0.4979, 0.949], ["O", 0.1449, 0.3246, 0.5668], ["Zn", 0.1169, 0.9346, 0.6402], ["Zn", 0.443, 0.4616, 0.8653], ["Zn", 0.3028, 0.1346, 0.8711], ["Zn", 0.9964, 0.85, 0.9511], ["Ba", 0.4305, 0.5222, 0.7465], ["O", 0.1817, 0.0717, 0.7108], ["O", 0.3723, 0.764, 0.6195], ["N", 0.4555, 0.2973, 0.8621], ["O", 0.5144, 0.9028, 0.9176], ["Ba", 0.1036, 0.6498, 0.6323], ["O", 0.4841, 0.9835, 0.5614], ["O", 0.544, 0.6712, 0.6974], ["N", 0.1659, 0.9573, 0.8769], ["Ba", 0.0866, 0.0669, 0.5875], ["O", 0.0135, 0.5669, 0.5641], ["O", 0.4836, 0.7342, 0.7697], ["Zn", 0.4958, 0.3291, 0.5802]]}, "definitions": "The barrier for holes is the channel's valence edge less the insulator's, and that for electrons is the insulator's conduction edge less the channel's. By our own rule, the glass's valence edge passes over one filled level for every 20 anions, which in oxides usually puts it 0.2 to 0.7 eV under the highest, and with nitrogen can put it further. Its conduction edge passes over up to as many empty levels that are spread over fewer than ten atoms.", "run_times": ["r²SCAN and HSE06 on the channel's crystal (4 atoms): 11 s on 16 vCPUs (Intel Xeon).", "melt, quench and vibrations of the glass with PET-MAD, 6 runs (111 atoms): 1,650 to 3,143 s each on 4 vCPUs (AMD EPYC).", "r²SCAN relaxation of the glass in the DFT code, 6 runs (111 atoms): 178 to 2,429 s each on 16 vCPUs (AMD EPYC, Intel Xeon).", "levels of the glass in the DFT code, once with HSE06 and twice with dielectric-dependent PBE0, 6 runs (111 atoms): 497 to 896 s each on 16 vCPUs (AMD EPYC).", "melt and quench of the insulator on the channel with PET-MAD, 10 runs (291 atoms): 720 to 1,824 s each on 16 vCPUs (AMD EPYC, Intel Xeon).", "r²SCAN relaxation of the stack in the DFT code, 10 runs (381 atoms): 644 to 1,978 s each on 16 vCPUs (AMD EPYC, Intel Xeon)."]}